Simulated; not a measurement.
{"formula": "Ta2W2O11", "space_group": "R-3m", "property": "vacancy", "of": {"defect": "O vacancy", "site": ["O", "6c", 0, 0, 0.3153], "charge": 0}, "method": {"name": "r²SCAN+rVV10 supercell, relaxed in a fixed cell", "program": "dft", "known_error": "In 25 pure metals the vacancy's energy was 0.3 eV from the measured one on average and up to 1.1 eV off, and O's in twelve oxides 0.8 eV and up to 1.9; no alloy or metallic compound was checked, and of magnetic compounds only two oxides, whose O vacancies were 0.3 and 0.9 eV too high."}, "notes": ["It is in a supercell of 60 atoms that repeats every 10.6 Å.", "In the compound the chemical potential of O is at most its element's, and wherever it is lower, the vacancy costs less by as much.", "Only the neutral defect was calculated, though in a crystal with a gap a charged one may cost less.", "An element's sites are numbered in the order in which the structure lists them.", "The values leave out spin–orbit coupling.", "The remaining notes are on the crystal's structure and ground state.", "In a wide-gap oxide of Ti, V, Nb, Ta, Mo or W, the gap in r²SCAN+rVV10 is typically 0 to 15% below the measured edge of absorption, by our tests.", "With spin–orbit coupling a gap in r²SCAN+rVV10 is usually too narrow, so it needn't be nearer the real one than the gap without."], "values": {"formation_energy_with_its_atom_put_in_its_element_eV": 5.08, "the_same_with_no_atom_moved_eV": 5.57, "element_as": "O₂ molecules", "change_of_net_moment_muB": 0.0}, "structure": {"cell": {"a": 5.644, "c": 24.981}, "sites": [["Ta", "6c", 0, 0, 0.1271], ["W", "6c", 0, 0, 0.3843], ["O", "6c", 0, 0, 0.3153], ["O", "9d", 0.5, 0, 0.5], ["O", "18h", 0.1611, 0.8389, 0.0754]], "relaxed_in": "r²SCAN+rVV10", "starting_structure": "a calculated one from the Open Quantum Materials Database"}, "ground_state": {"method": "r²SCAN+rVV10", "program": "dft", "energy_above_hull_meV_per_atom": 58, "magnetic_order": "none"}, "notes_on_the_results": {"notes": ["Of the sites that DFT relaxed, the cheapest is O1.", "Relaxing moves the nearest atom, W, by 0.29 Å outwards.", "The crystal's gap in r²SCAN+rVV10 is 3.36 eV, and the vacancy leaves 2.0 electrons in it, about 2.4 eV above the valence band.", "A learned potential (PET-OMat) finds the crystal itself ready to distort, which may be its own error, so DFT started from the undistorted crystal. Other minima weren't looked for, and one may be lower. Also relaxed: O3, 0.47 eV higher (its largest move is O's 0.76 Å, its shortest new contact is Ta–W at 3.29 Å and its highest filled level lies about 2.0 eV above the valence band); O2, 1.54 eV higher (its largest move is O's 0.40 Å, its shortest new contact is Ta–Ta at 3.32 Å and its highest filled level lies about 2.7 eV above the valence band)."]}, "run_times": {"this_property": ["The learned potential PET-OMat, relaxations of a supercell with a vacancy (59 atoms, 3 defect positions): 2.3 min on 16 vCPUs (AMD EPYC).", "r²SCAN+rVV10 relaxation in a fixed cell, 4 runs (9 k-points): from 19 s (59 atoms, 8 steps) to 30 s (59 atoms, 9 steps) on 16 vCPUs (AMD EPYC), summing to 91 s.", "r²SCAN+rVV10 single point, 7 runs (59 atoms): from 16 s (3×3×3 k-mesh) to 24 s (9 k-points, spin-polarised) on 16 vCPUs (AMD EPYC), summing to 2.4 min.", "r²SCAN+rVV10 single point, 2 runs: 9 s (15 atoms, 108 k-points) and 29 s (59 atoms, 9 k-points) on 4 vCPUs (AMD EPYC).", "Together these used 1.7 vCPU-hours.", "Its runs, timed or not, include those on the perfect crystal, but not any shared ones behind its element's energy."]}}